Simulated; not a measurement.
{"formula": "MgSnTeO6", "space_group": "P-31c", "property": "refractive index and optical absorption", "method": {"name": "r²SCAN by independent particles, moved to HSE06's gap, without excitons, local fields, phonons or spin–orbit coupling", "program": "dft", "known_error": "In our tests on 54 crystals with direct gaps over 1.2 eV, it missed the refractive index measured below the gap by 3% on average, while Abbe numbers were about a quarter too high, and absorption near the edge was often only half the measured."}, "notes": ["If p, d or f levels of Te form a band edge, spin–orbit coupling mixes them, which can shrink the spread between polarisations.", "The onsets share the error of HSE06's gap. In our tests on 31 oxides and halides of Zn, Cd, Ga, In, Ge, Sn or Sb, HSE06's gap was nearly always narrower than the measured one, by 0.55 eV on average.", "The remaining notes are on the crystal's structure and ground state.", "The gap of an oxide of Zn, Cd, In or tetravalent Sn in r²SCAN is often half the real one."], "values": {"refractive_index_at_long_wavelengths": 1.93, "electronic_permittivity": 3.73, "refractive_index_at_589_nm": 1.97, "refractive_index_at_589_nm_by_polarisation": {"across c": 1.98, "along c": 1.95}, "birefringence_at_long_wavelengths": 0.039, "birefringence_at_589_nm": 0.032, "abbe_number": 28, "onset_of_direct_absorption_at_1_per_μm_eV": 3.23, "onset_above_band_gap_eV": 0.11, "onset_of_direct_absorption_at_10_per_μm_eV": 5.3, "direct_absorption_at_589_nm_per_μm": 0, "efficiency_of_an_ideal_solar_cell_0.5_μm_thick_by_direct_absorption_percent": 2.4}, "structure": {"cell": {"a": 5.089, "c": 8.858}, "sites": [["Mg", "2c", "1/3", "2/3", 0.25], ["Sn", "2b", 0, 0, 0], ["Te", "2d", "2/3", "1/3", 0.25], ["O", "12i", 0.0181, 0.3511, 0.63]], "relaxed_in": "r²SCAN", "starting_structure": "a calculated one from the Alexandria database"}, "ground_state": {"method": "r²SCAN", "program": "dft", "energy_above_hull_meV_per_atom": 57, "magnetic_order": "none"}, "notes_on_the_results": {"notes": ["Every transition is moved up by 1.04 eV, which makes the least direct gap 3.14 eV, as in HSE06. The band gap in HSE06 is 3.12 eV, and without phonons nothing is absorbed between the two.", "The transition across r²SCAN's least direct gap, at Γ, is allowed: its Kane energy 2|p|²/m is 1.23 eV, as a mean over polarisations (0.05 across c and 3.6 along c). That is summed over the 3 transitions within about 0.03 eV of the lowest.", "Some polarisation reaches 1 per μm at 3.16 eV, and at 3.75 eV all of them do, a spread of 0.59 eV. By axis, it is first reached at 3.75 eV across c and 3.16 eV along c.", "Up to 10 eV, the mean ε₂, smoothed by 0.1 eV, has peaks of 2.4 at 6.9 eV and 2.7 at 8.2 eV.", "Sunlight (AM1.5G) offers 1.3 mA/cm² above the band gap of 3.12 eV, of which a film 500 nm thick on a mirror, with no reflection at its front, absorbs 0.9. With only the radiative loss of a perfect absorber with that gap, a film's efficiency would be 2.4%.", "The remaining notes are on the crystal's structure and ground state.", "The crystal lies 57 meV per atom above another structure of this formula, one built by analogy with a form of MnSnTeO₆, in space group P321."]}, "run_times": {"this_property": ["HSE06 single point with band energies (18 atoms, 48 k-points, bands at 2 k-points): 17 s on 16 vCPUs (AMD EPYC).", "r²SCAN single point with independent-particle optics (18 atoms, 144 k-points, 123 bands, k·p interpolation between the k-points): 29 s on 4 vCPUs (Intel Xeon).", "r²SCAN single point with independent-particle optics (18 atoms, 144 k-points, 1 k-point for the optics, 25 empty bands): 13 s on 4 vCPUs (Intel Xeon).", "Together these used 7.3 vCPU-minutes."]}}